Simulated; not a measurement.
{"formula": "Rb3MgCl5", "space_group": "I4/mcm", "property": "effective masses", "method": {"name": "r²SCAN+rVV10 without spin–orbit coupling or phonons, as the bare bands' conductivity masses, averaged over each edge's carriers at 300 K", "program": "The DFT code and BoltzTraP2 26.3.1", "known_error": "We have no test on bands as narrow as its holes', whose masses depend strongly on the functional, and whose real carriers often hop as small polarons, while in our tests the electrons' masses of 12 semiconductors were 8% off HSE06's."}, "notes": ["A carrier's mass is the harmonic mean over directions.", "The distance to the next band is the least at one k-point, among the states within 0.1 eV of the edge.", "Coordinates of k are in the reciprocal axes of the conventional cell.", "The remaining notes are on the crystal's structure and ground state.", "The gap of a halide in r²SCAN+rVV10 is typically 25 to 35% too narrow, by our tests."], "structure": {"cell": {"a": 8.63, "c": 14.451}, "sites": [["Rb", "4a", 0, 0, 0.25], ["Rb", "8h", 0.1586, 0.6586, 0], ["Mg", "4b", 0, 0.5, 0.25], ["Cl", "4c", 0, 0, 0], ["Cl", "16l", 0.1498, 0.6498, 0.3482]], "relaxed_in": "r²SCAN+rVV10", "starting_structure": "a calculated one from the Alexandria database"}, "values": {"electron_mass_mₑ": 0.42, "electron_masses_by_direction_mₑ": {"in the ab plane": 0.42, "along c": 0.41}, "electron_density_of_states_mass_mₑ": 0.41, "effective_density_of_conduction_states_at_300_K_per_cm3": 6.7e+18, "conduction_bottom_at": "Γ", "distance_to_the_next_conduction_band_eV": 1.76, "hole_mass_mₑ": 6.2, "hole_masses_by_direction_mₑ": {"in the ab plane": 5.5, "along c": 8.6}, "hole_density_of_states_mass_mₑ": 8.1, "effective_density_of_valence_states_at_300_K_per_cm3": 5.8e+20, "valence_top_at": "zone-boundary point k = (0, 0, 1)", "distance_to_the_next_valence_band_eV": 0.0}, "ground_state": {"method": "r²SCAN+rVV10", "program": "dft", "energy_above_hull_meV_per_atom": 21, "magnetic_order": "none"}, "run_times": {"this_property": ["r²SCAN+rVV10 single point with band energies, 5 runs (18 atoms, 16 k-points): from 12 s (bands at 18 k-points) to 38 s (bands at 320 k-points) on 16 vCPUs, summing to 1.8 min.", "r²SCAN+rVV10 single point with band energies (18 atoms, 16 k-points, bands at 3 k-points): 8 s on 4 vCPUs (AMD EPYC).", "BoltzTraP2, band interpolation and Boltzmann transport (18 atoms, 7 bands, 200 irreducible k-points): 7 s on 4 vCPUs (AMD EPYC).", "Together these used 30 vCPU-minutes."]}}